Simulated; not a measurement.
{"formula": "Nd3CuSiS7", "space_group": "P6_3", "property": "Bader charges", "method": {"name": "r²SCAN, with Bader's analysis of the density", "program": "our DFT code", "known_error": "In our tests on ten compounds of lanthanides with 4f in the core, our DFT code's charge on the lanthanide was 0.03 to 0.08 e higher than VASP's, and no other element's differed by more."}, "notes": ["Sites are numbered by element in the order of the structure's list, and are given only where an element's atoms differ by 0.05 e or more.", "A Bader charge is not an oxidation state: in a salt it's usually smaller, and in an alloy it also counts how the atoms share the space.", "Our own script averages the atoms' charges, and gives any maximum of the density on a bond between two like atoms of a non-metal or metalloid to those atoms.", "The remaining notes are on the crystal's structure and ground state.", "Nd is calculated as trivalent, with its 4f electrons held in the core, so their moment and levels are left out. Its PAW file is pslibrary's, regenerated with an added f projector that was set by agreement with VASP.", "r²SCAN puts Cu's and Ag's filled d levels too high, so such a compound's gap is typically 0.6 to 1.1 eV too narrow, and can close."], "structure": {"cell": {"a": 10.19, "c": 5.782}, "sites": [["Nd", "6c", 0.1246, 0.357, 0], ["Cu", "2a", 0, 0, 0.4748], ["Si", "2b", "1/3", "2/3", 0.5871], ["S", "2b", "1/3", "2/3", 0.2238], ["S", "6c", 0.087, 0.2506, 0.4844], ["S", "6c", 0.113, 0.5881, 0.7292]], "relaxed_in": "r²SCAN", "starting_structure": "a calculated one from the Materials Project"}, "values": {"mean_charges_e": {"Nd": 1.98, "Cu": 0.39, "Si": 2.72, "S": -1.29}, "charges_of_unlike_sites_e": {"S1": -1.4, "S2": -1.19, "S3": -1.36}, "mean_basin_volumes_Å3": {"Nd": 18.8, "Cu": 13.0, "Si": 5.4, "S": 26.5}}, "ground_state": {"method": "r²SCAN", "program": "our DFT code", "energy_above_hull_meV_per_atom": 0, "magnetic_order_without_4f_moments": "none"}, "run_times": {"this_property": ["Our DFT code, r²SCAN single point with Bader charges (24 atoms, 112 k-points): 23 s on 16 vCPUs (AMD EPYC)."]}}